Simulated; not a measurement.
{"formula": "Ca4SeS3", "space_group": "P2/c", "property": "relaxed structure and formation energy", "method": {"name": "r²SCAN", "program": "dft", "known_error": "On compounds other than oxides and halides in our tests, it missed measured formation enthalpies by 0.06 eV per atom and volumes by 1.6% on average. Its competing phases and elements may have used one too. Put on one zero, their energies agreed within 0.13 meV per atom in nine of ten, but about one magnetic run in fifty ended in another state."}, "notes": ["A learned potential took the relaxation's first steps, and DFT finished it. No distortion of lower symmetry was looked for, except any that an order of spins or orbitals brings, so the crystal may be unstable against one.", "The hull is built from a list of measured and predicted phases of these elements, in the same method. Most of those were relaxed by a learned potential and then loosely by DFT, which in a few left the potential's cell as it was.", "A label such as Ca1 counts that element's sites, in the structure's order.", "The formation energy is relative to fcc Ca, trigonal Se and orthorhombic S₈.", "Our list of phases has no other structure of this formula, so none was compared.", "The gap in r²SCAN is typically 20 to 30% too narrow, by our tests."], "structure": {"cell": {"a": 7.05, "b": 8.143, "c": 7.049, "beta": 109.48}, "sites": [["Ca", "4g", 0.2513, 0.121, 0.0043], ["Ca", "4g", 0.2573, 0.3709, 0.4987], ["Se", "2e", 0, 0.6257, 0.25], ["S", "2e", 0, 0.1239, 0.25], ["S", "2f", 0.5, 0.3738, 0.25], ["S", "2f", 0.5, 0.8761, 0.25]], "relaxed_in": "r²SCAN", "before_relaxation": {"source": "a calculated one from the Alexandria database", "space_group": "P2/c", "cell": {"a": 7.078, "b": 8.176, "c": 7.076, "beta": 109.48}, "sites": [["Ca", "4g", 0.2512, 0.1207, 0.0045], ["Ca", "4g", 0.2577, 0.3707, 0.4987], ["Se", "2e", 0, 0.6257, 0.25], ["S", "2e", 0, 0.1239, 0.25], ["S", "2f", 0.5, 0.3737, 0.25], ["S", "2f", 0.5, 0.876, 0.25]]}}, "values": {"formation_energy_eV_per_atom": -2.42, "energy_above_hull_meV_per_atom": 7, "cohesive_energy_eV_per_atom": 4.89, "band_gap_eV": 2.68, "gap_is_direct": true, "least_direct_gap_eV": 2.68, "density_g_per_cm3": 2.92, "volume_Å3_per_atom": 23.84, "magnetic_order": "none", "dimensions_of_bonding": 3, "is_polar": false, "nearest_neighbours_Å": {"Ca–S": 2.83, "Ca–Se": 2.91}, "neighbours": {"Ca1": "5 S at 2.83 to 2.90 Å and 1 Se at 2.91 Å [CaS₅Se octahedron]", "Ca2": "4 S at 2.83 to 2.89 Å and 2 Se at 2.92 and 2.93 Å [CaS₄Se₂ octahedron]", "Se": "6 Ca (2 at 2.91, 2 at 2.92 and 2 at 2.93 Å)", "S1": "6 Ca (2 at 2.86, 2 at 2.87 and 2 at 2.88 Å)", "S2": "6 Ca (2 at 2.83, 2 at 2.88 and 2 at 2.89 Å)", "S3": "6 Ca (2 at 2.83, 2 at 2.84 and 2 at 2.90 Å)"}, "lowest_mixture_of_other_formulas": [{"formula": "CaS", "space_group": "Fm-3m", "share_of_atoms": 0.75, "formation_energy_eV_per_atom": -2.461, "structure_is_from": "the Materials Project"}, {"formula": "CaSe", "space_group": "Fm-3m", "share_of_atoms": 0.25, "formation_energy_eV_per_atom": -2.324, "structure_is_from": "the Materials Project"}], "energy_above_that_mixture_meV_per_atom": 7}, "notes_on_the_results": {"notes": ["Through its 1 Se and 5 S, Ca1 shares edges with 12 Ca, and corners with 6 Ca (Ca–S/Se–Ca 179°). Through its 2 Se and 4 S, Ca2 shares edges with 12 Ca, and corners with 6 Ca (Ca–S/Se–Ca 179°).", "The relaxed crystal is itself among the listed phases, one from Alexandria.", "No moments survive from a start with parallel spins.", "The band gap is direct, at Γ."]}, "run_times": {"relaxation_and_ground_state": ["The learned potential PET-MAD, first guess at the structure, which DFT may not use (16 atoms): 21 s on 4 vCPUs (AMD EPYC).", "r²SCAN single point (16 atoms, 36 k-points, spin-polarised): 27 s on 4 vCPUs (AMD EPYC).", "r²SCAN single point (16 atoms, 120 k-points): 13 s on 16 vCPUs (AMD EPYC).", "r²SCAN relaxation (16 atoms, 36 k-points, 4 steps): 9 s on 16 vCPUs (AMD EPYC).", "r²SCAN single point with band energies (16 atoms, 36 k-points, bands at 72 k-points): 18 s on 16 vCPUs (AMD EPYC).", "r²SCAN single point with band energies (16 atoms, 36 k-points, bands at 10 k-points): 20 s on 4 vCPUs (AMD EPYC).", "Together these used 15 vCPU-minutes."]}}